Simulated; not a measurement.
{"series": "on several surfaces: first Ti(NMe₂)₄ binds at X–H and loses NMe₂ as HNMe₂; and in this step the grafted group loses NMe₂ as HNMe₂ to another X–H", "what_changes": "the surface", "about": "These values are gathered from the members' own records, and the series may have further members that aren't given here. A pair of members is compared in the methods that have both. The methods disagree on it if two put it in opposite orders, each by more than any stated margin, and it's otherwise too close to tell if one is within that margin. Signs are counted likewise. A percentage is null where the mean size is within the margin. Agreement between methods doesn't show that they're right.", "quantities": [{"quantity": "the barrier from the lowest earlier minimum on the surface to the saddle, in eV", "methods_and_checks": [{"for": ["Si(100)-(2×1), with one OH and one H on each dimer, and every OH on the same side of the row", "β-Si₃N₄(0001) with 6.0 NH₂ and 6.0 NH per nm²"], "about": "Plane-wave PAW DFT on slabs in VASP 6.6.1, with no zero-point terms. A learned potential proposed the structures, r²SCAN+rVV10 converged them, and any other method is a single point on those. This sort of step missed our check against measurements. Against 4 measured apparent activation energies, of silanes with silica's OH and of water with Al–CH₃, with zero-point terms added, r²SCAN+rVV10 was off by 0.27 eV on average (31% of their mean size), and too low in 2. On the same structures the error was 0.26 eV (30%) in HSE06-D3(BJ), 0.28 eV (33%) in rev-vdW-DF2, 0.48 eV (56%) in RPBE. Of 5 differences over 0.3 eV between those cases, r²SCAN+rVV10 had the right sign in 3, and was off by 0.45 eV (55%) on average. One reference was measured in supercritical CO₂, and one is our slope through two measured rates. No barrier of a metal precursor, or on a nitride, was checked. As a rough test of energies, one molecule's ligand exchanges in r²SCAN+rVV10 released this share of a whole cycle's measured heat, which includes the film's condensation: 72% for Al₂O₃. These checks, and any counts of repeated searches, are from calculations in our DFT code, another code. On our DFT code's structures for 81 cases, VASP's barriers and energies differed from that code's by a mean 0.016 eV in r²SCAN+rVV10 (1.4% of their mean size), by 0.009 eV or less in HSE06-D3(BJ) and RPBE (under 1%), and by 0.031 eV in rev-vdW-DF2 (3%). In the 38 quickest of 64 cases that were repeated whole, r²SCAN+rVV10's values differed by a median 0.013 eV (1%). But three of those searches ended with another path or site, and had values up to fourfold, or 1.5 eV, apart. RPBE has no dispersion term, so can put a state that dispersion binds, as it does a large adsorbed molecule, far too high. The methods' agreement is therefore also counted without it. A value “on a cluster” is a hybrid's on the slab, corrected to the named method on a cluster that is cut from it, and so isn't independent of that hybrid's."}, {"for": ["amorphous InGaZnO₄ with 6.9 OH per nm²"], "about": "Plane-wave PAW DFT on slabs in VASP 6.6.1, with no zero-point terms. A learned potential proposed the structures, r²SCAN+rVV10 converged them, and any other method is a single point on those. This sort of step missed our check against measurements. Against 4 measured apparent activation energies, of silanes with silica's OH and of water with Al–CH₃, with zero-point terms added, r²SCAN+rVV10 was off by 0.27 eV on average (31% of their mean size), and too low in 2. On the same structures the error was 0.26 eV (30%) in HSE06-D3(BJ), 0.28 eV (33%) in rev-vdW-DF2, 0.48 eV (56%) in RPBE. Of 5 differences over 0.3 eV between those cases, r²SCAN+rVV10 had the right sign in 3, and was off by 0.45 eV (55%) on average. One reference was measured in supercritical CO₂, and one is our slope through two measured rates. No barrier of a metal precursor, or on a nitride, was checked. As a rough test of energies, one molecule's ligand exchanges in r²SCAN+rVV10 released this share of a whole cycle's measured heat, which includes the film's condensation: 72% for Al₂O₃. These checks, and any counts of repeated searches, are from calculations in our DFT code, another code. On our DFT code's structures for 81 cases, VASP's barriers and energies differed from that code's by a mean 0.016 eV in r²SCAN+rVV10 (1.4% of their mean size), by 0.009 eV or less in HSE06-D3(BJ) and RPBE (under 1%), and by 0.031 eV in rev-vdW-DF2 (3%). In the 38 quickest of 64 cases that were repeated whole, r²SCAN+rVV10's values differed by a median 0.013 eV (1%). But three of those searches ended with another path or site, and had values up to fourfold, or 1.5 eV, apart. RPBE has no dispersion term, so can put a state that dispersion binds, as it does a large adsorbed molecule, far too high. The methods' agreement is therefore also counted without it."}], "members": [{"member": "Si(100)-(2×1), with one OH and one H on each dimer, and every OH on the same side of the row", "note": "Only a part of the step has a saddle."}, {"member": "amorphous InGaZnO₄ with 6.9 OH per nm²", "note": "Its own record lists a doubt. Its largest rise ends at a product far above its lowest. It lies at whichever site of one amorphous patch its own search chose, so a difference from another member can be that of their sites.", "r²SCAN+rVV10": 1.22, "HSE06-D3(BJ)": 1.38, "rev-vdW-DF2": 1.23, "RPBE": 1.55}, {"member": "β-Si₃N₄(0001) with 6.0 NH₂ and 6.0 NH per nm²", "note": "Its own record lists a doubt. Its step draws two distant sites together, and its energies may be far lower at a closer pair.", "r²SCAN+rVV10": 1.15, "HSE06-D3(BJ)": 1.24, "rev-vdW-DF2": 1.11, "RPBE": 1.53, "ωB97M-V on a cluster": 1.29}], "agreement": {"margin": 0.03, "all methods but RPBE and ωB97M-V on a cluster": {"on_each_member's_sign": {"agree": 2, "disagree": 0}, "on_each_pair's_order": {"agree": 1, "disagree": 0}}, "all methods": {"on_each_member's_sign": {"agree": 2, "disagree": 0}, "on_each_pair's_order": {"agree": 0, "disagree": 0, "too_close_to_tell": 1}}, "HSE06-D3(BJ) against r²SCAN+rVV10": {"on_each_member's_sign": {"agree": 2, "disagree": 0}, "on_each_pair's_order": {"agree": 1, "disagree": 0}, "mean_difference": 0.125, "mean_absolute_difference_as_percent_of_the_mean_size": 10.5, "mean_absolute_difference_in_changes_between_members_as_percent_of_their_mean_size": 100.0}, "rev-vdW-DF2 against r²SCAN+rVV10": {"on_each_member's_sign": {"agree": 2, "disagree": 0}, "on_each_pair's_order": {"agree": 1, "disagree": 0}, "mean_difference": -0.015, "mean_absolute_difference_as_percent_of_the_mean_size": 2.1, "mean_absolute_difference_in_changes_between_members_as_percent_of_their_mean_size": 71.4}, "RPBE against r²SCAN+rVV10": {"on_each_member's_sign": {"agree": 2, "disagree": 0}, "on_each_pair's_order": {"agree": 0, "disagree": 0, "too_close_to_tell": 1}, "mean_difference": 0.355, "mean_absolute_difference_as_percent_of_the_mean_size": 30.0, "mean_absolute_difference_in_changes_between_members_as_percent_of_their_mean_size": 71.4}}}, {"quantity": "the largest rise on the whole way from the reactants to the products, any desorption included, in eV", "methods_and_checks": [{"for": ["Si(100)-(2×1), with one OH and one H on each dimer, and every OH on the same side of the row", "β-Si₃N₄(0001) with 6.0 NH₂ and 6.0 NH per nm²"], "about": "Plane-wave PAW DFT on slabs in VASP 6.6.1, with no zero-point terms. A learned potential proposed the structures, r²SCAN+rVV10 converged them, and any other method is a single point on those. This sort of step missed our check against measurements. Against 4 measured apparent activation energies, of silanes with silica's OH and of water with Al–CH₃, with zero-point terms added, r²SCAN+rVV10 was off by 0.27 eV on average (31% of their mean size), and too low in 2. On the same structures the error was 0.26 eV (30%) in HSE06-D3(BJ), 0.28 eV (33%) in rev-vdW-DF2, 0.48 eV (56%) in RPBE. Of 5 differences over 0.3 eV between those cases, r²SCAN+rVV10 had the right sign in 3, and was off by 0.45 eV (55%) on average. One reference was measured in supercritical CO₂, and one is our slope through two measured rates. No barrier of a metal precursor, or on a nitride, was checked. As a rough test of energies, one molecule's ligand exchanges in r²SCAN+rVV10 released this share of a whole cycle's measured heat, which includes the film's condensation: 72% for Al₂O₃. These checks, and any counts of repeated searches, are from calculations in our DFT code, another code. On our DFT code's structures for 81 cases, VASP's barriers and energies differed from that code's by a mean 0.016 eV in r²SCAN+rVV10 (1.4% of their mean size), by 0.009 eV or less in HSE06-D3(BJ) and RPBE (under 1%), and by 0.031 eV in rev-vdW-DF2 (3%). In the 38 quickest of 64 cases that were repeated whole, r²SCAN+rVV10's values differed by a median 0.013 eV (1%). But three of those searches ended with another path or site, and had values up to fourfold, or 1.5 eV, apart. RPBE has no dispersion term, so can put a state that dispersion binds, as it does a large adsorbed molecule, far too high. The methods' agreement is therefore also counted without it. A value “on a cluster” is a hybrid's on the slab, corrected to the named method on a cluster that is cut from it, and so isn't independent of that hybrid's."}, {"for": ["amorphous InGaZnO₄ with 6.9 OH per nm²"], "about": "Plane-wave PAW DFT on slabs in VASP 6.6.1, with no zero-point terms. A learned potential proposed the structures, r²SCAN+rVV10 converged them, and any other method is a single point on those. This sort of step missed our check against measurements. Against 4 measured apparent activation energies, of silanes with silica's OH and of water with Al–CH₃, with zero-point terms added, r²SCAN+rVV10 was off by 0.27 eV on average (31% of their mean size), and too low in 2. On the same structures the error was 0.26 eV (30%) in HSE06-D3(BJ), 0.28 eV (33%) in rev-vdW-DF2, 0.48 eV (56%) in RPBE. Of 5 differences over 0.3 eV between those cases, r²SCAN+rVV10 had the right sign in 3, and was off by 0.45 eV (55%) on average. One reference was measured in supercritical CO₂, and one is our slope through two measured rates. No barrier of a metal precursor, or on a nitride, was checked. As a rough test of energies, one molecule's ligand exchanges in r²SCAN+rVV10 released this share of a whole cycle's measured heat, which includes the film's condensation: 72% for Al₂O₃. These checks, and any counts of repeated searches, are from calculations in our DFT code, another code. On our DFT code's structures for 81 cases, VASP's barriers and energies differed from that code's by a mean 0.016 eV in r²SCAN+rVV10 (1.4% of their mean size), by 0.009 eV or less in HSE06-D3(BJ) and RPBE (under 1%), and by 0.031 eV in rev-vdW-DF2 (3%). In the 38 quickest of 64 cases that were repeated whole, r²SCAN+rVV10's values differed by a median 0.013 eV (1%). But three of those searches ended with another path or site, and had values up to fourfold, or 1.5 eV, apart. RPBE has no dispersion term, so can put a state that dispersion binds, as it does a large adsorbed molecule, far too high. The methods' agreement is therefore also counted without it."}], "members": [{"member": "Si(100)-(2×1), with one OH and one H on each dimer, and every OH on the same side of the row", "note": "Its own record lists a doubt. Its step draws two distant sites together, and its energies may be far lower at a closer pair.", "r²SCAN+rVV10": 0.5, "CCSD(T) on a cluster": 0.53, "HSE06-D3(BJ)": 0.38, "rev-vdW-DF2": 0.44, "RPBE": 0.24, "ωB97M-V on a cluster": 0.42}, {"member": "amorphous InGaZnO₄ with 6.9 OH per nm²", "note": "Its own record lists a doubt. Its largest rise ends at a product far above its lowest. It lies at whichever site of one amorphous patch its own search chose, so a difference from another member can be that of their sites.", "r²SCAN+rVV10": 1.67, "HSE06-D3(BJ)": 1.57, "rev-vdW-DF2": 1.38, "RPBE": 1.55}, {"member": "β-Si₃N₄(0001) with 6.0 NH₂ and 6.0 NH per nm²", "note": "Its own record lists a doubt. Its step draws two distant sites together, and its energies may be far lower at a closer pair.", "r²SCAN+rVV10": 1.15, "HSE06-D3(BJ)": 1.24, "rev-vdW-DF2": 1.11, "RPBE": 1.53, "ωB97M-V on a cluster": 1.29}], "agreement": {"margin": 0.03, "all methods but CCSD(T) on a cluster and RPBE and ωB97M-V on a cluster": {"on_each_member's_sign": {"agree": 3, "disagree": 0}, "on_each_pair's_order": {"agree": 3, "disagree": 0}}, "all methods": {"on_each_member's_sign": {"agree": 3, "disagree": 0}, "on_each_pair's_order": {"agree": 2, "disagree": 0, "too_close_to_tell": 1}}, "HSE06-D3(BJ) against r²SCAN+rVV10": {"on_each_member's_sign": {"agree": 3, "disagree": 0}, "on_each_pair's_order": {"agree": 3, "disagree": 0}, "mean_difference": -0.0433, "mean_absolute_difference_as_percent_of_the_mean_size": 9.3, "mean_absolute_difference_in_changes_between_members_as_percent_of_their_mean_size": 17.9}, "rev-vdW-DF2 against r²SCAN+rVV10": {"on_each_member's_sign": {"agree": 3, "disagree": 0}, "on_each_pair's_order": {"agree": 3, "disagree": 0}, "mean_difference": -0.13, "mean_absolute_difference_as_percent_of_the_mean_size": 11.7, "mean_absolute_difference_in_changes_between_members_as_percent_of_their_mean_size": 21.4}, "RPBE against r²SCAN+rVV10": {"on_each_member's_sign": {"agree": 3, "disagree": 0}, "on_each_pair's_order": {"agree": 2, "disagree": 0, "too_close_to_tell": 1}, "mean_difference": 0.0, "mean_absolute_difference_as_percent_of_the_mean_size": 22.9, "mean_absolute_difference_in_changes_between_members_as_percent_of_their_mean_size": 54.7}, "ωB97M-V on a cluster against r²SCAN+rVV10": {"on_each_member's_sign": {"agree": 2, "disagree": 0}, "on_each_pair's_order": {"agree": 1, "disagree": 0}, "mean_difference": 0.03, "mean_absolute_difference_as_percent_of_the_mean_size": 13.3, "mean_absolute_difference_in_changes_between_members_as_percent_of_their_mean_size": 33.8}}}, {"quantity": "the reaction energy, in eV", "methods_and_checks": [{"for": ["Si(100)-(2×1), with one OH and one H on each dimer, and every OH on the same side of the row", "β-Si₃N₄(0001) with 6.0 NH₂ and 6.0 NH per nm²"], "about": "Plane-wave PAW DFT on slabs in VASP 6.6.1, with no zero-point terms. A learned potential proposed the structures, r²SCAN+rVV10 converged them, and any other method is a single point on those. This sort of step missed our check against measurements. Against 4 measured apparent activation energies, of silanes with silica's OH and of water with Al–CH₃, with zero-point terms added, r²SCAN+rVV10 was off by 0.27 eV on average (31% of their mean size), and too low in 2. On the same structures the error was 0.26 eV (30%) in HSE06-D3(BJ), 0.28 eV (33%) in rev-vdW-DF2, 0.48 eV (56%) in RPBE. Of 5 differences over 0.3 eV between those cases, r²SCAN+rVV10 had the right sign in 3, and was off by 0.45 eV (55%) on average. One reference was measured in supercritical CO₂, and one is our slope through two measured rates. No barrier of a metal precursor, or on a nitride, was checked. As a rough test of energies, one molecule's ligand exchanges in r²SCAN+rVV10 released this share of a whole cycle's measured heat, which includes the film's condensation: 72% for Al₂O₃. These checks, and any counts of repeated searches, are from calculations in our DFT code, another code. On our DFT code's structures for 81 cases, VASP's barriers and energies differed from that code's by a mean 0.016 eV in r²SCAN+rVV10 (1.4% of their mean size), by 0.009 eV or less in HSE06-D3(BJ) and RPBE (under 1%), and by 0.031 eV in rev-vdW-DF2 (3%). In the 38 quickest of 64 cases that were repeated whole, r²SCAN+rVV10's values differed by a median 0.013 eV (1%). But three of those searches ended with another path or site, and had values up to fourfold, or 1.5 eV, apart. RPBE has no dispersion term, so can put a state that dispersion binds, as it does a large adsorbed molecule, far too high. The methods' agreement is therefore also counted without it. A value “on a cluster” is a hybrid's on the slab, corrected to the named method on a cluster that is cut from it, and so isn't independent of that hybrid's."}, {"for": ["amorphous InGaZnO₄ with 6.9 OH per nm²"], "about": "Plane-wave PAW DFT on slabs in VASP 6.6.1, with no zero-point terms. A learned potential proposed the structures, r²SCAN+rVV10 converged them, and any other method is a single point on those. This sort of step missed our check against measurements. Against 4 measured apparent activation energies, of silanes with silica's OH and of water with Al–CH₃, with zero-point terms added, r²SCAN+rVV10 was off by 0.27 eV on average (31% of their mean size), and too low in 2. On the same structures the error was 0.26 eV (30%) in HSE06-D3(BJ), 0.28 eV (33%) in rev-vdW-DF2, 0.48 eV (56%) in RPBE. Of 5 differences over 0.3 eV between those cases, r²SCAN+rVV10 had the right sign in 3, and was off by 0.45 eV (55%) on average. One reference was measured in supercritical CO₂, and one is our slope through two measured rates. No barrier of a metal precursor, or on a nitride, was checked. As a rough test of energies, one molecule's ligand exchanges in r²SCAN+rVV10 released this share of a whole cycle's measured heat, which includes the film's condensation: 72% for Al₂O₃. These checks, and any counts of repeated searches, are from calculations in our DFT code, another code. On our DFT code's structures for 81 cases, VASP's barriers and energies differed from that code's by a mean 0.016 eV in r²SCAN+rVV10 (1.4% of their mean size), by 0.009 eV or less in HSE06-D3(BJ) and RPBE (under 1%), and by 0.031 eV in rev-vdW-DF2 (3%). In the 38 quickest of 64 cases that were repeated whole, r²SCAN+rVV10's values differed by a median 0.013 eV (1%). But three of those searches ended with another path or site, and had values up to fourfold, or 1.5 eV, apart. RPBE has no dispersion term, so can put a state that dispersion binds, as it does a large adsorbed molecule, far too high. The methods' agreement is therefore also counted without it."}], "members": [{"member": "Si(100)-(2×1), with one OH and one H on each dimer, and every OH on the same side of the row", "note": "Its own record lists a doubt. Its step draws two distant sites together, and its energies may be far lower at a closer pair.", "r²SCAN+rVV10": 0.0, "CCSD(T) on a cluster": -0.02, "HSE06-D3(BJ)": 0.0, "rev-vdW-DF2": -0.01, "RPBE": -0.65, "ωB97M-V on a cluster": -0.1}, {"member": "amorphous InGaZnO₄ with 6.9 OH per nm²", "note": "Its own record lists a doubt. In RPBE another of its products lies lower. Its largest rise ends at a product far above its lowest. It lies at whichever site of one amorphous patch its own search chose, so a difference from another member can be that of their sites.", "r²SCAN+rVV10": 0.99, "HSE06-D3(BJ)": 1.02, "rev-vdW-DF2": 0.93, "RPBE": 0.37}, {"member": "β-Si₃N₄(0001) with 6.0 NH₂ and 6.0 NH per nm²", "note": "Its own record lists a doubt. Its step draws two distant sites together, and its energies may be far lower at a closer pair.", "r²SCAN+rVV10": 0.55, "HSE06-D3(BJ)": 0.49, "rev-vdW-DF2": 0.46, "RPBE": -0.16}], "agreement": {"margin": 0.03, "all methods but CCSD(T) on a cluster and RPBE and ωB97M-V on a cluster": {"on_each_member's_sign": {"agree": 2, "disagree": 0, "too_close_to_tell": 1}, "on_each_pair's_order": {"agree": 3, "disagree": 0}}, "all methods": {"on_each_member's_sign": {"agree": 1, "disagree": 1, "too_close_to_tell": 1}, "on_each_pair's_order": {"agree": 3, "disagree": 0}}, "HSE06-D3(BJ) against r²SCAN+rVV10": {"on_each_member's_sign": {"agree": 2, "disagree": 0, "too_close_to_tell": 1}, "on_each_pair's_order": {"agree": 3, "disagree": 0}, "mean_difference": -0.01, "mean_absolute_difference_as_percent_of_the_mean_size": 5.8, "mean_absolute_difference_in_changes_between_members_as_percent_of_their_mean_size": 9.1}, "rev-vdW-DF2 against r²SCAN+rVV10": {"on_each_member's_sign": {"agree": 2, "disagree": 0, "too_close_to_tell": 1}, "on_each_pair's_order": {"agree": 3, "disagree": 0}, "mean_difference": -0.0533, "mean_absolute_difference_as_percent_of_the_mean_size": 10.4, "mean_absolute_difference_in_changes_between_members_as_percent_of_their_mean_size": 8.1}, "RPBE against r²SCAN+rVV10": {"on_each_member's_sign": {"agree": 1, "disagree": 1, "too_close_to_tell": 1}, "on_each_pair's_order": {"agree": 3, "disagree": 0}, "mean_difference": -0.66, "mean_absolute_difference_as_percent_of_the_mean_size": 128.6, "mean_absolute_difference_in_changes_between_members_as_percent_of_their_mean_size": 9.1}}}]}